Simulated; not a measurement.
{"formula": "Ba3Fe3NbSi2O14", "space_group": "P321", "property": "effective masses", "method": {"name": "r²SCAN+U without spin–orbit coupling or phonons, as the bare bands' conductivity masses, averaged over each edge's carriers at 300 K", "program": "The DFT code and BoltzTraP2 26.3.1"}, "notes": ["A carrier's mass is the harmonic mean over directions.", "The distance to the next band is the least at one k-point, among the states within 0.1 eV of the edge.", "The masses are averaged over magnetic domains.", "A density-of-states mass is that of one band with both spins which would hold as many carriers.", "The moments are held in their order, which a real crystal may have lost at 300 K. Another order, even of nearly the same energy, can halve or double a heavy mass.", "These masses can depend strongly on the U, and with the same U two codes differed by a quarter in one of our tests. Real carriers in such a crystal may hop as small polarons, which are left out.", "Coordinates of k are in the reciprocal axes of the conventional cell.", "The remaining notes are on the crystal's structure and ground state.", "In our tests on oxides, the gap in r²SCAN with a U missed measured ones by 0.5 eV on average, and was about as often too wide as too narrow.", "r²SCAN+U can choose the wrong magnetic order, or give one to a crystal that really has none."], "caution": "Some of these results are doubtful; see the notes after them.", "values": {"electron_mass_mₑ": 12, "electron_masses_by_direction_mₑ": {"in the ab plane": 31, "along c": 5.7}, "electron_density_of_states_mass_mₑ": 8.9, "effective_density_of_conduction_states_at_300_K_per_cm3": 6.6e+20, "conduction_bottom_at": "near k = (0, 0.4, 0.08)", "distance_to_the_next_conduction_band_of_its_spin_eV": 0.0, "distance_to_the_conduction_bottom_of_the_other_spin_eV": 0.11, "hole_mass_mₑ": 5.6, "hole_masses_by_direction_mₑ": {"in the ab plane": 5.6, "along c": 5.5}, "hole_density_of_states_mass_mₑ": 2.9, "effective_density_of_valence_states_at_300_K_per_cm3": 1.2e+20, "valence_top_at": "L", "distance_to_the_next_valence_band_of_its_spin_eV": 0.07, "distance_to_the_valence_top_of_the_other_spin_eV": 0.24}, "structure": {"cell": {"a": 8.577, "c": 5.249}, "sites": [["Ba", "3e", 0.4317, 0, 0], ["Fe", "3f", 0.7478, 0, 0.5], ["Nb", "1a", 0, 0, 0], ["Si", "2d", "1/3", "2/3", 0.5234], ["O", "2d", "1/3", "2/3", 0.219], ["O", "6g", 0.1007, 0.2158, 0.2239], ["O", "6g", 0.1769, 0.7016, 0.6476]], "relaxed_in": "r²SCAN+U (U = 2.5 eV on Fe)", "starting_structure": "a calculated one from the Materials Project"}, "ground_state": {"method": "r²SCAN+U", "program": "dft", "energy_above_hull_meV_per_atom": 3, "magnetic_order": "ferrimagnetic", "kind_of_order_is_decided_in_this_method": false}, "notes_on_the_results": {"notes": ["The remaining notes are on the crystal's structure and ground state.", "The magnetic order is undecided, since most of the net moment is that of Fe spins, alone or in chains or layers, on which the other spins' couplings largely cancel, and no order was obtained that differs only in that these alternate.", "A non-collinear magnetic order, of which none was calculated, is likely to be lower."], "on_the_method": {"known_error": "We have no test on magnets or on bands as narrow as its electrons' and holes', whose masses depend strongly on the functional and the U, and whose real carriers often hop as small polarons."}}, "run_times": {"this_property": ["r²SCAN+U single point with band energies, 5 runs (23 atoms, 144 k-points, spin-polarised): from 95 s (bands at 63 k-points) to 4.8 min (bands at 289 k-points) on 16 vCPUs, summing to 13 min.", "BoltzTraP2, band interpolation and Boltzmann transport (23 atoms, 17 bands, 312 irreducible k-points): 7 s on 4 vCPUs (Intel Xeon).", "Together these used 3.6 vCPU-hours."]}}